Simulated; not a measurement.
{"formula": "CsS2", "space_group": "I-42d", "property": "spin–orbit splittings at the band edges", "method": {"name": "r²SCAN with spin–orbit coupling", "program": "dft", "known_error": "In our tests on 11 semiconductors with no atom heavier than tellurium, r²SCAN's split-off energies were typically 5% under the measured ones (in Carrier and Wei, arXiv:cond-mat/0403409), while its gaps are usually too narrow, and its spin splittings have had only one test against measurement (Sakano et al., arXiv:1205.3005)."}, "notes": ["The bands, and so the gap, were made self-consistent with spin–orbit coupling, with no atom moved.", "The remaining notes are on the crystal's structure and ground state.", "The gap in r²SCAN+rVV10 is typically 20 to 30% too narrow, by our tests."], "values": {"r²SCAN_gap_without_the_coupling_eV": 2.04, "r²SCAN_gap_with_the_coupling_eV": 2.02, "valence_top_at": "Γ", "conduction_bottom_at": "Γ", "valence_spin_splitting_meV": 0, "valence_spin_splitting_coefficient_α_eV_Å": "under 0.05", "conduction_spin_splitting_meV": 0, "conduction_spin_splitting_coefficient_α_eV_Å": "under 0.05"}, "structure": {"cell": {"a": 11.379, "c": 13.015}, "sites": [["Cs", "8c", 0, 0, 0.168], ["Cs", "8d", 0.2991, 0.25, 0.125], ["S", "16e", 0.0729, 0.2359, 0.3133], ["S", "16e", 0.1043, 0.6604, 0.641]], "relaxed_in": "r²SCAN+rVV10", "starting_structure": "a guess, made by putting other elements into another crystal's structure, and relaxing or resizing it with learned potentials"}, "ground_state": {"method": "r²SCAN+rVV10", "program": "dft", "energy_above_hull_meV_per_atom": 37, "magnetic_order": "none"}, "notes_on_the_results": {"notes": ["Without the coupling, neither edge is a threefold level that lies clear of the other bands, so no split-off energy is given.", "Spins at the valence edge: the band's two branches lie within 1 meV of each other. Near Γ they have no splitting that is linear in k, or one with a coefficient under 0.05 eV Å. The fit gives about 0.021, which is too small to be resolved here.", "Spins at the conduction edge: the band's two branches lie within 1 meV of each other. Near Γ they have no splitting that is linear in k, or one with a coefficient under 0.05 eV Å."]}, "run_times": {"this_property": ["r²SCAN single point (24 atoms, 16 k-points): 22 s on 4 vCPUs (Intel Xeon).", "r²SCAN single point (24 atoms, 75 k-points): 19 s on 16 vCPUs (Intel Xeon).", "r²SCAN single point with band energies (24 atoms, 16 k-points, bands at 13 k-points): 13 s on 16 vCPUs (Intel Xeon).", "r²SCAN single point with band energies (24 atoms, 16 k-points, bands at 3 k-points): 27 s on 4 vCPUs (Intel Xeon).", "r²SCAN+SOC single point with band energies (24 atoms, 16 k-points, with a search for the band edges over many further k-points): 1.8 min on 16 vCPUs (Intel Xeon).", "Together these used 40 vCPU-minutes."]}}